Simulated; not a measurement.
{"formula": "BaInSn", "space_group": "P6_3/mmc", "property": "optical response and colour of a metal", "method": {"name": "r²SCAN", "program": "dft", "known_error": "In our tests on 21 metals, its reflectance near 633 nm missed the measured one by 4 percentage points in the median, but by 19 to 28 in copper, TiN and AuAl₂, and in an earlier test by 38 in VN."}, "notes": ["The spectrum is that of independent particles, without local fields or spin–orbit coupling. The free electrons' damping isn't calculated, but taken as 0.1 eV. The transitions between bands are smeared by 0.1 eV, and their lifetimes, which would smooth peaks and dips, are left out.", "A reflectance is a flat surface's at normal incidence, and the colour is that of its mirror reflection in daylight. They and ε are means over polarisations. The film is free-standing and has that mean ε, and the sunlight is AM1.5G. The sphere is far smaller than the wavelength, and a value for a range is a mean over photon energy.", "The lowest plasmon is taken as the first energy at which ε₁ rises through zero with an ε₂ under 2, or under 5 if that zero is sharp. The strongest peak of energy loss can lie far higher. Over 8 eV ε₁ often grazes zero, so the plasmon can be many eV wide, and another zero could have counted. Its energy hasn't been tested against measurement."], "values": {"unscreened_plasma_energy_of_free_electrons_eV": 1.63, "polarisation_of_plasmon_and_onset": "none, as they are those of the mean ε", "lowest_plasmon_eV": 10.53, "interband_onset_eV": null, "reflectance_percent": {"450 nm": 47, "550 nm": 50, "633 nm": 54, "650 nm": 54}, "permittivity_at_633_nm": {"ε1": 6.2, "ε2": 25}, "interband_ε2": {"0.5 eV": 4.5, "0.75 eV": 11, "1 eV": 25, "1.25 eV": 23, "1.5 eV": 23, "2 eV": 24, "3 eV": 12, "5 eV": 5.4}, "colour_CIELAB": {"L*": 77, "a*": 1, "b*": 3, "C*": 3}, "sunlight_absorbed_by_an_opaque_piece_percent": 48, "daylight_through_a_10_nm_film_percent": 21, "width_of_hyperbolic_range_eV": 0.0, "absorption_of_a_small_sphere_in_water_um2_per_um3": {"400 to 700 nm": 16, "700 to 1350 nm": 4.2}, "mean_interband_ε2_from_800_to_2500_nm": 19}, "structure": {"cell": {"a": 4.917, "c": 20.05}, "sites": [["Ba", "2a", 0, 0, 0], ["Ba", "2b", 0, 0, 0.25], ["In", "4f", "1/3", "2/3", 0.1535], ["Sn", "4f", "1/3", "2/3", 0.6124]], "relaxed_in": "r²SCAN", "starting_structure": "a calculated one from the Open Quantum Materials Database"}, "ground_state": {"method": "r²SCAN", "program": "dft", "energy_above_hull_meV_per_atom": 0, "magnetic_order": "none"}, "notes_on_the_results": {"notes": ["The free electrons' plasma energy is 1.63 eV (1.6 across c and 1.7 along c). The mean ε₁ first rises through zero at 0.29 eV, but with an ε₂ of 13 that is too damped to count as a plasmon. The lowest zero that is sharp, or has little loss, is the plasmon at 10.53 eV.", "Up to 8 eV, the mean ε₂ of the transitions between bands has local peaks of 25 at 1.1 eV and 25 at 2.0 eV. It is already over 1 at 0.3 eV, the lowest energy that is looked at, so no onset is given. A clear window, in which it stays under 1 just above the plasmon, is looked for only where the plasmon lies under 5 eV.", "At 633 nm, by axis, ε is 10 + 33i across c and −1.9 + 8.5i along c. Depending on the polarisation, it reflects 58% across c and 45% along c, a contrast of 13 points.", "The absorption of a small sphere of it in water has no strong, clear peak between 0.5 and 5 eV, but rises to 102 μm² per μm³ by 5 eV. The sphere's plasmon needs ε₁ near −3.5 and a small ε₂.", "From 2.24 eV to 4.86 eV, ε₁ is negative for one polarisation and positive for another, and that is the widest of several such stretches. But to count as hyperbolic it has to be larger in size than ε₂ in both, and no such range is 0.05 eV wide. Within that stretch it comes nearest at 3.27 eV, where ε is −5.1 + 15i across c and 2.7 + 7.9i along c."]}, "run_times": {"this_property": ["r²SCAN single point with independent-particle optics (12 atoms, 243 k-points, 207 bands, k·p interpolation between the k-points): 2.3 min on 4 vCPUs (AMD EPYC)."]}}